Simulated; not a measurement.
{"formula": "NaYO2", "space_group": "R-3m", "property": "spin–orbit splittings at the band edges", "method": {"name": "r²SCAN with spin–orbit coupling", "program": "dft", "known_error": "In our tests on 11 semiconductors with no atom heavier than tellurium, r²SCAN's split-off energies were typically 5% under the measured ones (in Carrier and Wei, arXiv:cond-mat/0403409), while its gaps are usually too narrow, and its spin splittings have had only one test against measurement (Sakano et al., arXiv:1205.3005)."}, "notes": ["The bands, and so the gap, were made self-consistent with spin–orbit coupling, with no atom moved.", "The crystal has an inversion, which with time reversal keeps every level twofold, so no band's spins are split.", "Coordinates of k are in the reciprocal axes of the conventional cell.", "The remaining notes are on the crystal's structure and ground state.", "The gap in r²SCAN is typically 20 to 30% too narrow, by our tests."], "caution": "The crystal's structure or ground state is in some doubt; see the notes after the results.", "values": {"r²SCAN_gap_without_the_coupling_eV": 5.16, "r²SCAN_gap_with_the_coupling_eV": 5.14, "valence_top_at": "Γ", "conduction_bottom_at": "zone-boundary point k = (0, 0.5, 1)", "valence_spin_splitting_meV": 0, "valence_spin_splitting_coefficient_α_eV_Å": 0, "conduction_spin_splitting_meV": 0, "conduction_spin_splitting_coefficient_α_eV_Å": 0}, "structure": {"cell": {"a": 3.402, "c": 16.491}, "sites": [["Na", "3a", 0, 0, 0], ["Y", "3b", 0, 0, 0.5], ["O", "6c", 0, 0, 0.2377]], "relaxed_in": "r²SCAN", "starting_structure": "a calculated one from the Alexandria database"}, "ground_state": {"method": "r²SCAN", "program": "dft", "energy_above_hull_meV_per_atom": 10, "magnetic_order": "none"}, "notes_on_the_results": {"notes": ["Without the coupling, neither edge is a threefold level that lies clear of the other bands, so no split-off energy is given.", "The remaining notes are on the crystal's structure and ground state.", "The crystal lies 10 meV per atom above another structure of this formula, a measured one (COD 2106965) in space group C2/c."]}, "run_times": {"this_property": ["r²SCAN+SOC single point with band energies (4 atoms, 196 k-points, with a search for the band edges over many further k-points): 10 s on 4 vCPUs (Intel Xeon)."]}}